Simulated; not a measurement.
{"formula": "Lu2CuO4", "space_group": "I4/mmm", "property": "electronic permittivity and Born charges", "method": {"name": "HSE06 perturbation theory, with the ions held, on the structure from r²SCAN, in its magnetic order and averaged over that order's domains", "program": "dft", "known_error": "In our tests of HSE06 on 15 magnetic insulators, beside four in which it gave no value or didn't finish, the electronic permittivity was typically 6% from the measured one, and no crystal's mean error was much over 10%, except in two compounds of Eu, whose values were 20 and 51% too high."}, "notes": ["The indices and the reflectance, at normal incidence, hold well below the gap and above the vibrations, and the polarisability is by Clausius and Mossotti's relation. A single permittivity is a mean over directions, and the single index and the reflectance follow from the mean electronic permittivity. The principal indices are listed lowest first, and the birefringence is their spread.", "Tensors have x along a and y in the plane of a and b, and a Born tensor is that of the atom at its site's listed position, with a row for each direction of the field. An element's sites are numbered in the structure's order.", "The structure's stability wasn't tested in HSE06.", "The remaining notes are on the crystal's structure and ground state.", "r²SCAN can choose the wrong magnetic order, or give one to a crystal that really has none."], "caution": "Some of these results are doubtful; see the notes after them.", "structure": {"cell": {"a": 3.799, "c": 11.359}, "sites": [["Lu", "4e", 0, 0, 0.3481], ["Cu", "2a", 0, 0, 0], ["O", "4c", 0, 0.5, 0], ["O", "4d", 0, 0.5, 0.25]], "relaxed_in": "r²SCAN", "starting_structure": "a calculated one from the Alexandria database"}, "values": {"electronic_permittivity": 4.55, "refractive_index": 2.13, "principal_refractive_indices": [1.945, 2.223, 2.223], "birefringence": 0.278, "reflectance_below_the_gap": 0.131, "electronic_polarisability_Å3_per_formula_unit": 10.6, "electronic_permittivity_tensor": [[4.94, 0, 0], [0, 4.94, 0], [0, 0, 3.78]], "born_charges_e": [{"site": "Lu", "mean": 3.76, "tensor": [[3.87, 0, 0], [0, 3.87, 0], [0, 0, 3.55]]}, {"site": "Cu", "mean": 1.89, "tensor": [[2.47, 0, 0], [0, 2.47, 0], [0, 0, 0.73]]}, {"site": "O1", "mean": -2.26, "tensor": [[-2.16, 0, 0], [0, -2.81, 0], [0, 0, -1.79]]}, {"site": "O2", "mean": -2.45, "tensor": [[-2.61, 0, 0], [0, -2.61, 0], [0, 0, -2.12]]}]}, "ground_state": {"method": "r²SCAN", "program": "dft", "energy_above_hull_meV_per_atom": 78, "magnetic_order": "antiferromagnetic"}, "notes_on_the_results": {"notes": ["Where the gap without exact exchange is narrow or closed, as it is here, HSE06's electronic permittivity can be far off.", "The remaining notes are on the crystal's structure and ground state.", "Without a U, the gap in r²SCAN of a compound with moments on an open d shell can be several times too narrow."]}, "run_times": {"this_property": ["HSE06 single point (14 atoms, 48 k-points, spin-polarised): 36 s on 16 vCPUs (AMD EPYC).", "HSE06 DFPT permittivity and Born charges with their ground state (14 atoms, 48 k-points, spin-polarised): 9.6 min on 32 vCPUs (AMD EPYC).", "Together these used 5.3 vCPU-hours."]}}